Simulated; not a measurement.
{"formula": "CsHgI", "space_group": "P-3m1", "property": "Bader charges", "method": {"name": "r²SCAN+rVV10, with Bader's analysis of the density", "program": "our DFT code", "known_error": "In our tests on over 100 crystals, our DFT code's and VASP's mean charges of an element differed by 0.01 e in the median, and by about 0.3 e at most, in perchlorates, where our DFT code's match a calculation with all the electrons."}, "notes": ["A Bader charge is not an oxidation state: in a salt it's usually smaller, and in an alloy it also counts how the atoms share the space.", "Our own script averages the atoms' charges, and gives any maximum of the density on a bond between two like atoms of a non-metal or metalloid to those atoms.", "The values leave out spin–orbit coupling.", "The remaining notes are on the crystal's structure and ground state.", "The gap in r²SCAN+rVV10 is typically 20 to 30% too narrow, by our tests.", "With spin–orbit coupling a gap in r²SCAN+rVV10 is usually too narrow, so it needn't be nearer the real one than the gap without."], "values": {"mean_charges_e": {"Cs": 0.81, "Hg": -0.06, "I": -0.75}, "mean_basin_volumes_Å3": {"Cs": 40.0, "Hg": 45.0, "I": 57.6}}, "structure": {"cell": {"a": 6.644, "c": 7.476}, "sites": [["Cs", "2d", "1/3", "2/3", 0.243], ["Hg", "2c", 0, 0, 0.28], ["I", "2d", "1/3", "2/3", 0.7427]], "relaxed_in": "r²SCAN+rVV10", "starting_structure": "a calculated one from the Alexandria database"}, "ground_state": {"method": "r²SCAN+rVV10", "program": "our DFT code", "energy_above_hull_meV_per_atom": 164, "magnetic_order": "none"}, "run_times": {"this_property": ["Our DFT code, r²SCAN+rVV10 single point with Bader charges (6 atoms, 144 k-points): 26 s on 4 vCPUs (Intel Xeon)."]}}